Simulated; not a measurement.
{"formula": "Sr3Al2As4", "space_group": "C2/c", "property": "Seebeck coefficient against doping and temperature", "of": {"carriers": "electrons"}, "method": {"name": "Boltzmann equation at a constant relaxation time, on r²SCAN's bands with spin–orbit coupling and without rVV10", "program": "The DFT code and BoltzTraP2 26.3.1", "known_error": "In our only tests with gaps over 1 eV in r²SCAN, on three oxides and TiCoSb, whose gaps reach 2.2 eV, it fell short of all 14 measured coefficients, typically by a third."}, "notes": ["BoltzTraP2 interpolated the bands from 197 k-points that symmetry leaves distinct, and misses further points near the edges by about 2 meV.", "Each mass is that of one parabolic band with as many electrons and the same conductivity or Seebeck coefficient.", "The values without an axis are for grains of all orientations side by side. In so low a symmetry the axes are the conductivity's principal ones, which are found anew at each doping and temperature.", "While one sign of carrier conducts, the coefficient depends on how the relaxation time changes with energy, and not on its length. The second set of values has scattering in proportion to the density of states, which in doped crystals missed measurements by more, nearly always falling short, and sometimes had the wrong sign.", "Doping only moves the Fermi level in the static crystal's bands, which is crude at 10²¹ per cm³. Phonon drag and polarons are left out, and whether the crystal can be so doped or so heated isn't calculated.", "The remaining notes are on the crystal's structure and ground state.", "The gap in r²SCAN+rVV10 is typically 20 to 30% too narrow, by our tests."], "structure": {"cell": {"a": 13.5, "b": 10.442, "c": 6.806, "beta": 90.48}, "sites": [["Sr", "4e", 0, 0.0982, 0.25], ["Sr", "8f", 0.1221, 0.3704, 0.5381], ["Al", "8f", 0.205, 0.1234, 0.9189], ["As", "8f", 0.116, 0.3245, 0.0245], ["As", "8f", 0.159, 0.0822, 0.5741]], "relaxed_in": "r²SCAN+rVV10", "starting_structure": "a calculated one from the Materials Project"}, "values": {"net_doping_per_cm3": [1e+18, 1e+19, 1e+20, 1e+21], "seebeck_coefficient_microvolt_per_K": {"300 K": [-491, -298, -140, -67], "600 K": [-626, -430, -246, -107], "900 K": [-698, -501, -308, -136]}, "seebeck_coefficient_with_scattering_by_density_of_states_microvolt_per_K": {"300 K": [-414, -222, -69, -10], "600 K": [-520, -324, -142, -26], "900 K": [-591, -394, -204, -56]}, "seebeck_coefficient_by_axis_microvolt_per_K": {"best conducting": {"300 K": [-496, -303, -142, -56], "600 K": [-620, -423, -238, -93], "900 K": [-687, -489, -296, -124]}, "second": {"300 K": [-476, -283, -126, -79], "600 K": [-611, -415, -236, -117], "900 K": [-693, -496, -306, -145]}, "third": {"300 K": [-520, -326, -164, -68], "600 K": [-664, -467, -280, -112], "900 K": [-725, -527, -330, -142]}}, "conductivity_over_relaxation_time_1e18_per_ohm_m_s": {"300 K": [0.039, 0.39, 3.7, 29], "600 K": [0.034, 0.34, 3.2, 25], "900 K": [0.028, 0.27, 2.7, 22]}, "conductivity_over_relaxation_time_by_axis_1e18_per_ohm_m_s": {"best conducting": {"300 K": [0.05, 0.5, 5.0, 35], "600 K": [0.044, 0.43, 4.2, 30], "900 K": [0.034, 0.34, 3.3, 25]}, "second": {"300 K": [0.048, 0.47, 4.1, 31], "600 K": [0.037, 0.36, 3.4, 27], "900 K": [0.028, 0.28, 2.7, 23]}, "third": {"300 K": [0.018, 0.19, 2.1, 22], "600 K": [0.021, 0.21, 2.2, 20], "900 K": [0.02, 0.2, 2.0, 17]}}, "undoped_seebeck_coefficient_microvolt_per_K": {"900 K": 206}, "undoped_seebeck_coefficient_with_scattering_by_density_of_states_microvolt_per_K": {"900 K": 646}, "undoped_seebeck_coefficient_by_axis_microvolt_per_K": {"best conducting": {"900 K": 503}, "second": {"900 K": -178}, "third": {"900 K": -127}}, "undoped_conductivity_over_relaxation_time_1e18_per_ohm_m_s": {"900 K": 0.00057}, "undoped_conductivity_over_relaxation_time_by_axis_1e18_per_ohm_m_s": {"best conducting": {"900 K": 0.00095}, "second": {"900 K": 0.00047}, "third": {"900 K": 0.0003}}, "undoped_carriers_of_each_sign_per_cm3": {"900 K": 7600000000000000.0}, "fermi_level_above_the_conduction_band_bottom_eV": {"300 K": [-0.08, -0.02, 0.07, 0.23], "600 K": [-0.23, -0.11, 0.02, 0.21], "900 K": [-0.42, -0.24, -0.05, 0.17]}, "conductivity_mass_in_electron_masses": {"300 K": [0.72, 0.73, 0.76, 0.97], "600 K": [0.84, 0.84, 0.87, 1.1], "900 K": [1.0, 1.0, 1.1, 1.3]}, "seebeck_mass_in_electron_masses": {"300 K": [0.98, 1.0, 1.2, 2.3], "600 K": [1.4, 1.4, 1.5, 1.9], "900 K": [1.6, 1.6, 1.7, 1.8]}, "highest_power_factor_over_relaxation_time_1e10_W_per_m_K2_s": {"300 K": 14, "600 K": 31, "900 K": 42}, "doping_at_that_power_factor_per_cm3": {"300 K": 8e+20, "600 K": 7e+20, "900 K": 7e+20}, "seebeck_coefficient_at_that_power_factor_microvolt_per_K": {"300 K": -76, "600 K": -131, "900 K": -163}, "with_a_coefficient_of_at_least_100_microvolt_per_K": {"highest_power_factor_over_relaxation_time_1e10_W_per_m_K2_s": {"300 K": 9.0}, "doping_at_that_power_factor_per_cm3": {"300 K": 3e+20}, "seebeck_coefficient_at_that_power_factor_microvolt_per_K": {"300 K": -100}}, "gap_of_these_bands_eV": 1.49}, "ground_state": {"method": "r²SCAN+rVV10", "program": "dft", "energy_above_hull_meV_per_atom": 0, "magnetic_order": "none"}, "notes_on_the_results": {"notes": ["The bands have a gap of 1.49 eV, against a gap of 1.52 eV without spin–orbit coupling.", "Within 0.3 eV of their bottom, the conduction bands have minima at Γ (one valley), at Γ (one valley, 0.06 eV higher), at a point near k = (0.08, 0.46, −0.3) (4 valleys, 0.18 eV higher) and at a point near k = (0.33, 0, −0.03) (2 valleys, 0.25 eV higher). Here k is in the reciprocal axes of the conventional cell. Valleys with a barrier of under 15 meV between them count as one.", "The undoped values hang on the gap, and the coefficient above all on the assumption that electrons and holes have the same relaxation time. At 900 K they hold only for a perfect crystal, since a real one's defects can outnumber so few carriers. At 300 and 600 K the gap is too wide for the sums to give them.", "The highest power factor is sought among the dopings of 10¹⁷ to 10²¹ per cm³ that give the coefficient the carriers' own sign, and leave the Fermi level within 0.5 eV of the gap. At 300 K its coefficient is under 100 μV/K in size, so the carriers' own conduction of heat would leave a poor thermoelectric."]}, "run_times": {"this_property": ["r²SCAN single point (18 atoms, 24 k-points): 7 s on 4 vCPUs (AMD EPYC).", "r²SCAN single point (18 atoms, 90 k-points): 14 s on 16 vCPUs (AMD EPYC).", "r²SCAN single point with band energies (18 atoms, 24 k-points, bands at 64 k-points): 16 s on 16 vCPUs (AMD EPYC).", "r²SCAN single point with band energies (18 atoms, 24 k-points, bands at 5 k-points): 12 s on 4 vCPUs (AMD EPYC).", "r²SCAN+SOC single point with band energies, 3 runs (18 atoms, 24 k-points): from 52 s (bands at 30 k-points) to 2.5 min (bands at 79 k-points) on 16 vCPUs (Intel Xeon), summing to 5.7 min.", "BoltzTraP2, band interpolation and Boltzmann transport (18 atoms, 14 bands, 197 irreducible k-points): 3 s on 4 vCPUs (AMD EPYC).", "BoltzTraP2, band interpolation and search for valleys (18 atoms, 14 bands, 197 irreducible k-points): 2 s on 4 vCPUs (AMD EPYC).", "Together these used 1.7 vCPU-hours."]}}